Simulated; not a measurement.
{"formula": "Zn2CoWO6", "space_group": "R3", "property": "refractive index and optical absorption", "method": {"name": "r²SCAN+U by independent particles, moved to HSE06's gap, without excitons, local fields, phonons or spin–orbit coupling", "program": "dft", "known_error": "We have no test on magnets, and in our tests on 54 other crystals with direct gaps over 1.2 eV, it missed the refractive index measured below the gap by 3% on average."}, "notes": ["In a magnet one shift for all transitions is crude, and those within an ion's own shell, which colour many such crystals, are missing. If p, d or f levels of W form a band edge, spin–orbit coupling mixes them, which can brighten a weak or forbidden transition, though not one that parity forbids, and can shrink the spread between polarisations.", "Spin–orbit coupling, which is left out, narrows the band gap by an estimated 0.06 eV, and may move the onsets by as much.", "The onsets share the error of HSE06's gap. In our tests on 44 magnetic insulators of 3d metals, HSE06 missed the measured gap, mostly an edge of absorption, by 0.7 eV on average, and was usually too wide.", "The remaining notes are on the crystal's structure and ground state.", "In our tests on oxides, the gap in r²SCAN with a U missed measured ones by 0.5 eV on average, and was about as often too wide as too narrow.", "r²SCAN+U can choose the wrong magnetic order, or give one to a crystal that really has none."], "values": {"refractive_index_at_long_wavelengths": 2.24, "electronic_permittivity": 5.04, "refractive_index_at_589_nm": 2.34, "refractive_index_at_589_nm_by_polarisation": {"across c": 2.36, "along c": 2.31}, "birefringence_at_long_wavelengths": 0.043, "birefringence_at_589_nm": 0.052, "abbe_number": 16, "onset_of_direct_absorption_at_1_per_μm_eV": 3.48, "onset_above_band_gap_eV": 0.15, "onset_of_direct_absorption_at_10_per_μm_eV": 3.79, "direct_absorption_at_589_nm_per_μm": 0, "efficiency_of_an_ideal_solar_cell_0.5_μm_thick_by_direct_absorption_percent": 1.5}, "structure": {"cell": {"a": 5.184, "c": 13.841}, "sites": [["Zn", "3a", 0, 0, 0], ["Zn", "3a", 0, 0, 0.4615], ["Co", "3a", 0, 0, 0.7103], ["W", "3a", 0, 0, 0.2124], ["O", "9b", 0.0147, 0.645, 0.9471], ["O", "9b", 0.0494, 0.3676, 0.7831]], "relaxed_in": "r²SCAN+U (U = 2.3 eV on Co and 3 eV on W)", "starting_structure": "a calculated one from the Materials Project"}, "ground_state": {"method": "r²SCAN+U", "program": "dft", "energy_above_hull_meV_per_atom": 57, "magnetic_order": "antiferromagnetic"}, "notes_on_the_results": {"notes": ["Every transition is moved up by 0.71 eV, which makes the least direct gap 3.36 eV, as in HSE06. The band gap in HSE06 is 3.33 eV, and without phonons nothing is absorbed between the two.", "The transition across r²SCAN+U's least direct gap is weak: its Kane energy 2|p|²/m is 0.03 eV, as a mean over polarisations (0.04 across c and 0.01 along c). The first transition at that point whose mean Kane energy is 1 eV or more lies 1.68 eV higher.", "Some polarisation reaches 1 per μm at 3.46 eV, and at 3.58 eV all of them do, a spread of 0.12 eV. By axis, it is first reached at 3.46 eV across c and 3.58 eV along c.", "Up to 10 eV, the mean ε₂, smoothed by 0.1 eV, has a peak of 6.3 at 5.4 eV.", "The remaining notes are on the crystal's structure and ground state.", "The crystal's relaxation began in space group P1 with 10 atoms in the primitive cell, and ended within 0.03 Å of the higher symmetry of space group R3."]}, "run_times": {"this_property": ["HSE06 single point (20 atoms, 32 k-points, spin-polarised): 21 s on 16 vCPUs (AMD EPYC).", "r²SCAN+U single point with independent-particle optics, 2 runs (20 atoms, 196 k-points, spin-polarised): 76 s (1 k-point for the optics, 50 empty bands) and 32 min (71 empty bands, k·p interpolation between the k-points) on 16 vCPUs (AMD EPYC).", "Together these used 8.9 vCPU-hours."]}}